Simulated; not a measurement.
{"formula": "La5In", "space_group": "P-62m", "property": "Bader charges", "method": {"name": "r²SCAN, with Bader's analysis of the density", "program": "our DFT code", "known_error": "In our tests on over 100 crystals, our DFT code's and VASP's mean charges of an element differed by 0.01 e in the median, and by about 0.3 e at most, in perchlorates, where our DFT code's match a calculation with all the electrons."}, "notes": ["Sites are numbered by element in the order of the structure's list, and are given only where an element's atoms differ by 0.05 e or more.", "A Bader charge is not an oxidation state: in a salt it's usually smaller, and in an alloy it also counts how the atoms share the space.", "Our own script averages the atoms' charges, and gives any maximum of the density on a bond between two like atoms of a non-metal or metalloid to those atoms.", "Electrons between the atoms, as in an electride, count as an atom's unless the density has a maximum there."], "caution": "The crystal's structure or ground state is in some doubt; see the notes after the results.", "values": {"mean_charges_e": {"La": 0.32, "In": -1.58}, "charges_of_unlike_sites_e": {"La1": 0.36, "La2": 0.29}, "mean_basin_volumes_Å3": {"La": 33.0, "In": 39.0}}, "structure": {"cell": {"a": 6.33, "c": 5.872}, "sites": [["La", "2c", "1/3", "2/3", 0], ["La", "3g", 0.3029, 0, 0.5], ["In", "1a", 0, 0, 0]], "relaxed_in": "r²SCAN", "starting_structure": "a calculated one from the Alexandria database"}, "ground_state": {"method": "r²SCAN", "program": "our DFT code", "energy_above_hull_meV_per_atom": 54, "magnetic_order": "none"}, "notes_on_the_results": {"notes": ["The remaining notes are on the crystal's structure and ground state.", "Another structure of this formula, one from Alexandria in space group Cmmm, lies 14 meV per atom below the crystal."]}, "run_times": {"this_property": ["Our DFT code, r²SCAN single point with Bader charges (6 atoms, 576 k-points): 32 s on 4 vCPUs (Intel Xeon)."]}}